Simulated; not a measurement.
{"formula": "ScRu2Si", "space_group": "Cmcm", "property": "orbital make-up of the electronic states", "method": {"name": "r²SCAN, with Löwdin's projections of the states", "program": "our DFT code", "known_error": "In our tests on 61 crystals, our DFT code and VASP agreed within 0.05 eV on a centre and 1 point on a share nine times in ten, but another choice of orbitals often changes a share by 10 to 60% of itself, and typically moves a centre by 0.1 eV, or by 0.3 for an early metal's d and 0.7 for a metal's p."}, "notes": ["Our DFT code projects the states on free atoms' orbitals, made orthogonal by Löwdin's method, and our own script averages over energy, so counts and shares are approximate.", "A shell's centre is the mean energy of the middle 80% of its filled states, over all its element's atoms, and its marks are the means around their 10% and 90% points. Its count includes its share of the bonds, so a formally empty shell has one too.", "Energies are from the Fermi level, and states are counted down to −12 eV, or −17 for Sc 3d and Si 3p. A shell may have gaps between its marks, so its centre is a mean and needn't be a level. Weight in a distant band can pull a mark far out, and the centre too.", "Densities of states are of both spins, and are converged to about 5%, except beside narrow peaks and in dips. Those at the Fermi level are averaged over about 0.1 eV, so beside a steep edge they take in its tail.", "The rest of the states lies in shells that aren't named, such as most elements' outer s, or in no orbital, as between the atoms. Most metals' empty p shells aren't projected on, so their neighbours' counts and shares take in part of that weight.", "The d shell of Sc is wide enough to take in part of the neighbours' states, so its weight in the filled states and at the Fermi level can be too high."], "values": {"filled_shells": {"Sc 3d": {"electrons_per_atom": 1.8, "centre_eV": -2.24, "lower_mark_eV": -5.0, "upper_mark_eV": -0.6}, "Ru 4d": {"electrons_per_atom": 7.5, "centre_eV": -2.59, "lower_mark_eV": -4.9, "upper_mark_eV": -0.8}, "Si 3p": {"electrons_per_atom": 2.7, "centre_eV": -4.22, "lower_mark_eV": -6.0, "upper_mark_eV": -1.4}}, "states_at_the_fermi_level_per_eV_per_atom": 0.46, "mean_states_per_eV_per_atom_in_ranges_from_the_fermi_level": {"−1.5 to 0 eV": 0.81, "−0.3 to 0 eV": 0.5, "0 to 0.3 eV": 0.54, "0 to 1.5 eV": 0.51}, "shares_at_the_fermi_level_percent": {"Ru 4d": 64, "Sc 3d": 16, "Si 3p": 11, "the rest": 9}, "states_at_the_fermi_level_per_eV_per_atom_of_its_element": {"Sc 3d": 0.3, "Ru 4d": 0.59, "Si 3p": 0.2}}, "structure": {"cell": {"a": 3.095, "b": 10.476, "c": 7.304}, "sites": [["Sc", "4c", 0, 0.0354, 0.25], ["Ru", "8f", 0, 0.3585, 0.0339], ["Si", "4c", 0, 0.7654, 0.25]], "relaxed_in": "r²SCAN", "starting_structure": "a calculated one from the Alexandria database"}, "ground_state": {"method": "r²SCAN", "program": "our DFT code", "energy_above_hull_meV_per_atom": 42, "magnetic_order": "none"}, "notes_on_the_results": {"notes": ["Within 1.5 eV of the Fermi level the density of states, per eV and atom and averaged over about 0.1 eV, is highest (1.16) at the lower end of that range. Within 1.5 eV of the Fermi level it is lowest (0.33) at +1.35 eV."]}, "run_times": {"this_property": ["Our DFT code, r²SCAN single point with density of states (8 atoms, 720 k-points, 4,356-point k-mesh for the density of states): 50 s on 16 vCPUs (Intel Xeon)."]}}